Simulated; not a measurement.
{"formula": "C8H8BF2LiN2O4", "space_group": "P2_1/m", "property": "Seebeck coefficient against doping and temperature", "of": {"carriers": "holes"}, "method": {"name": "Boltzmann equation at a constant relaxation time, on HSE06's bands with spin–orbit coupling, as our own script fitted them to its levels and r²SCAN's", "program": "The DFT code and BoltzTraP2 26.3.1", "known_error": "In our only tests with gaps over 1 eV in r²SCAN, on three oxides and TiCoSb, whose gaps reach 2.2 eV, it fell short of all 14 measured coefficients, typically by a third. Our checks add no k-points between the lines that a note describes, so a value can occasionally be off by several times what they show, above all where many bands cross near an edge, as in a supercell."}, "notes": ["Each mass is that of one parabolic band with as many holes and the same conductivity or Seebeck coefficient.", "The values without an axis are for grains of all orientations side by side. In so low a symmetry the axes are the conductivity's principal ones, which are found anew at each doping and temperature.", "While one sign of carrier conducts, the coefficient depends on how the relaxation time changes with energy, and not on its length. The second set of values has scattering in proportion to the density of states, which in doped crystals missed measurements by more, nearly always falling short, and sometimes had the wrong sign.", "The highest power factor is sought among the dopings of 10¹⁷ to 10²¹ per cm³ that give the coefficient the carriers' own sign, and leave the Fermi level within 0.5 eV of the gap.", "Doping only moves the Fermi level in the static crystal's bands, which is crude at 10²¹ per cm³. Phonon drag and polarons are left out, and whether the crystal can be so doped or so heated isn't calculated.", "The remaining notes are on the crystal's structure and ground state.", "The gap in r²SCAN+rVV10 is typically 20 to 30% too narrow, by our tests."], "caution": "Some of these results are doubtful; see the notes after them.", "values": {"net_doping_per_cm3": [1e+18, 1e+19, 1e+20, 1e+21], "seebeck_coefficient_microvolt_per_K": {"300 K": [752, 553, 355, 155], "600 K": [770, 571, 372, 165], "900 K": [775, 576, 377, 169]}, "seebeck_coefficient_with_scattering_by_density_of_states_microvolt_per_K": {"300 K": [718, 520, 323, 134], "600 K": [764, 565, 366, 163], "900 K": [788, 590, 391, 189]}, "seebeck_coefficient_by_axis_microvolt_per_K": {"best conducting": {"300 K": [747, 549, 350, 150], "600 K": [767, 568, 369, 162], "900 K": [771, 573, 373, 165]}, "second": {"300 K": [774, 576, 377, 174], "600 K": [780, 582, 383, 175], "900 K": [782, 584, 384, 177]}, "third": {"300 K": [null, null, null, null], "600 K": [null, null, null, null], "900 K": [null, null, null, null]}}, "conductivity_over_relaxation_time_1e18_per_ohm_m_s": {"300 K": [0.0012, 0.012, 0.12, 1.0], "600 K": [0.00065, 0.0065, 0.065, 0.57], "900 K": [0.00045, 0.0045, 0.045, 0.4]}, "conductivity_over_relaxation_time_by_axis_1e18_per_ohm_m_s": {"best conducting": {"300 K": [0.0024, 0.024, 0.23, 1.9], "600 K": [0.0013, 0.013, 0.12, 1.1], "900 K": [0.00086, 0.0086, 0.085, 0.75]}, "second": {"300 K": [0.00076, 0.0076, 0.076, 0.69], "600 K": [0.00048, 0.0047, 0.047, 0.43], "900 K": [0.00034, 0.0034, 0.034, 0.31]}, "third": {"300 K": [null, null, null, null], "600 K": [null, null, null, null], "900 K": [null, null, null, null]}}, "fermi_level_below_the_valence_band_top_eV": {"300 K": [-0.18, -0.12, -0.06, 0.0], "600 K": [-0.41, -0.29, -0.17, -0.04], "900 K": [-0.64, -0.46, -0.28, -0.09]}, "conductivity_mass_in_electron_masses": {"300 K": [24, 24, 24, 28], "600 K": [43, 43, 44, 49], "900 K": [62, 62, 63, 71]}, "seebeck_mass_in_electron_masses": {"300 K": [7.4, 7.4, 7.3, 6.4], "600 K": [4.3, 4.2, 4.2, 3.5], "900 K": [2.9, 2.9, 2.9, 2.4]}, "highest_power_factor_over_relaxation_time_1e10_W_per_m_K2_s": {"300 K": 2.6, "600 K": 1.6, "900 K": 1.2}, "doping_at_that_power_factor_per_cm3": {"300 K": 6e+20, "600 K": 7e+20, "900 K": 7e+20}, "seebeck_coefficient_at_that_power_factor_microvolt_per_K": {"300 K": 195, "600 K": 205, "900 K": 206}, "gap_of_these_bands_eV": 5.59}, "structure": {"cell": {"a": 6.195, "b": 15.369, "c": 6.029, "beta": 115.08}, "sites": [["Li", "2e", 0.1846, 0.25, 0.4285], ["B", "2e", 0.6415, 0.25, 0.9575], ["C", "4f", 0.0764, 0.6089, 0.3712], ["C", "4f", 0.1105, 0.5275, 0.03], ["C", "4f", 0.2271, 0.5539, 0.3006], ["C", "4f", 0.4305, 0.2002, 0.1634], ["O", "4f", 0.3341, 0.1568, 0.2631], ["O", "4f", 0.4493, 0.6729, 0.956], ["N", "4f", 0.0425, 0.1524, 0.571], ["H", "4f", 0.0667, 0.5854, 0.9148], ["H", "4f", 0.2443, 0.0092, 0.9956], ["H", "4f", 0.2696, 0.4957, 0.4158], ["H", "4f", 0.393, 0.5895, 0.3446], ["F", "2e", 0.5485, 0.25, 0.7046], ["F", "2e", 0.8874, 0.25, 0.0605]], "relaxed_in": "r²SCAN+rVV10", "starting_structure": "a measured one from the Crystallography Open Database"}, "ground_state": {"method": "r²SCAN+rVV10", "program": "dft", "energy_above_hull_meV_per_atom": 227, "magnetic_order": "none"}, "notes_on_the_results": {"notes": ["The holes are so heavy that they may hop rather than move in bands, which the calculation assumes.", "The bands are r²SCAN's, corrected by a fit to HSE06's own levels at 35 k-points. Near the edges the fit misses a point that is left out of it by about 3 meV, on average.", "The bands have a gap of 5.59 eV, against a gap of 4.22 eV in r²SCAN with spin–orbit coupling.", "The sums count the calculated bands' states within 1.2 eV of the band edges, with BoltzTraP2's limit on the Fermi function's argument (fd._FD_XMAX) set to 60. For the second set, our script finds the mean squared velocity at each energy in bins of 0.005 meV, on up to eight randomly shifted k-meshes.", "BoltzTraP2 interpolated the bands from 180 k-points that symmetry leaves distinct, and misses further points near the edges by about 1 meV. The crystal's lattice planes lie up to 15.4 Å apart, so each k-point near a band edge was put on a line of 16 across the zone, at right angles to those planes. As a check, the sums were repeated with lines of half as many, and with a Fourier series that is smoother from one line to the next, each time with other random shifts. That changes the given tables of Seebeck coefficients and conductivities by 5% or less, with a coefficient's size taken as at least 86 μV/K and at most 500. Any that it changes by over 5%, or doesn't give, is null, as is an axis's coefficient wherever its conductivity is. So is any mass or power factor that rests on one, or itself changes by over 10%, or whose best doping isn't settled.", "The remaining notes are on the crystal's structure and ground state.", "Its volume ends 6% smaller than in the measured structure from which it began."]}, "run_times": {"this_property": ["r²SCAN single point, 2 runs (52 atoms): 9 s (20 k-points) and 18 s (72 k-points) on 16 vCPUs (AMD EPYC).", "r²SCAN single point with band energies, 2 runs (52 atoms, 20 k-points): 12 s (bands at 26 k-points) and 22 s (bands at 60 k-points) on 16 vCPUs (AMD EPYC).", "r²SCAN+SOC single point with band energies, 3 runs (52 atoms, 20 k-points): from 41 s (bands at 6 k-points) to 70 s (bands at 40 k-points) on 16 vCPUs (Intel Xeon), summing to 2.9 min.", "Gaussian-process model of a hybrid's correction to the bands, 3 runs: 1 s each on 4 vCPUs (AMD EPYC), summing to 3 s.", "HSE06+SOC single point with band energies, 4 runs (52 atoms, 10 k-points, light settings): from 1.9 min (bands at 5 k-points) to 3.3 min (bands at 9 k-points) on 32 vCPUs (Intel Xeon), summing to 10 min.", "r²SCAN+SOC single point with band energies, 2 runs (52 atoms, 20 k-points, bands at 78 k-points): 84 s to 3.4 min each on 16 vCPUs (Intel Xeon).", "BoltzTraP2, band interpolation and Boltzmann transport, 3 runs (52 atoms, 12 bands): from 14 s (100 irreducible k-points) to 26 s (180 irreducible k-points) on 4 vCPUs (Intel Xeon), summing to 60 s.", "Together these used 7.9 vCPU-hours."]}}